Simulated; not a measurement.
{"series": "surface segregation, as the crystal changes (dopant: Sb; its sublattice: anion sites; face: (001)-β2(2×4); cover: none)", "what_changes": "the crystal", "about": "These values are gathered from the members' own records, and the series may have further members that aren't given here. A pair of members is compared in the methods that have both. The methods disagree on it if two put it in opposite orders, each by more than any stated margin, and it's otherwise too close to tell if one is within that margin. Signs are counted likewise. A percentage is null where the mean size is within the margin. Agreement between methods doesn't show that they're right.", "quantities": [{"quantity": "the segregation energy from a deep layer to the lowest site in the outermost layer of the atoms that it replaces, with any cover left in place, in eV", "methods_and_checks": ["Plane-wave PAW DFT on slabs in the DFT code, with no zero-point terms. The structures were relaxed with r²SCAN+rVV10, and any other method is a single point on those. This sort of step missed our check against measurements. Against 6 measured segregation enthalpies on Si(001) and Ge(001), r²SCAN+rVV10 was off by 0.29 eV on average (53% of their mean size), and too low in 4. On the same structures the error was 0.30 eV (53%) in HSE06-D3(BJ), 0.26 eV (47%) in rev-vdW-DF2, 0.28 eV (51%) in RPBE. Of 9 differences over 0.3 eV between those cases, r²SCAN+rVV10 had the right sign in 8, and was off by 0.39 eV (72%) on average. The references are all one laboratory's, from growth that may not have reached equilibrium, and no compound was checked. RPBE has no dispersion term, so can put a state that dispersion binds, as it does a large adsorbed molecule, far too high. The methods' agreement is therefore also counted without it. "], "members": [{"member": "GaAs", "r²SCAN+rVV10": -0.51, "HSE06-D3(BJ)": -0.44, "rev-vdW-DF2": -0.49, "RPBE": -0.54, "ωB97M-V": -0.46}, {"member": "InAs", "r²SCAN+rVV10": -0.39, "HSE06-D3(BJ)": -0.32, "rev-vdW-DF2": -0.35, "RPBE": -0.4}], "agreement": {"margin": 0.03, "all methods but RPBE": {"on_each_member's_sign": {"agree": 2, "disagree": 0}, "on_each_pair's_order": {"agree": 1, "disagree": 0}}, "all methods": {"on_each_member's_sign": {"agree": 2, "disagree": 0}, "on_each_pair's_order": {"agree": 1, "disagree": 0}}, "HSE06-D3(BJ) against r²SCAN+rVV10": {"on_each_member's_sign": {"agree": 2, "disagree": 0}, "on_each_pair's_order": {"agree": 1, "disagree": 0}, "mean_difference": 0.07, "mean_absolute_difference_as_percent_of_the_mean_size": 15.6, "mean_absolute_difference_in_changes_between_members_as_percent_of_their_mean_size": 0.0}, "rev-vdW-DF2 against r²SCAN+rVV10": {"on_each_member's_sign": {"agree": 2, "disagree": 0}, "on_each_pair's_order": {"agree": 1, "disagree": 0}, "mean_difference": 0.03, "mean_absolute_difference_as_percent_of_the_mean_size": 6.7, "mean_absolute_difference_in_changes_between_members_as_percent_of_their_mean_size": 16.7}, "RPBE against r²SCAN+rVV10": {"on_each_member's_sign": {"agree": 2, "disagree": 0}, "on_each_pair's_order": {"agree": 1, "disagree": 0}, "mean_difference": -0.02, "mean_absolute_difference_as_percent_of_the_mean_size": 4.4, "mean_absolute_difference_in_changes_between_members_as_percent_of_their_mean_size": 16.7}}}, {"quantity": "the segregation energy from a deep layer to the lowest site in the second outermost layer of the atoms that it replaces, with any cover left in place, in eV", "methods_and_checks": ["Plane-wave PAW DFT on slabs in the DFT code, with no zero-point terms. The structures were relaxed with r²SCAN+rVV10, and any other method is a single point on those. This sort of step missed our check against measurements. Against 6 measured segregation enthalpies on Si(001) and Ge(001), r²SCAN+rVV10 was off by 0.29 eV on average (53% of their mean size), and too low in 4. On the same structures the error was 0.30 eV (53%) in HSE06-D3(BJ), 0.26 eV (47%) in rev-vdW-DF2, 0.28 eV (51%) in RPBE. Of 9 differences over 0.3 eV between those cases, r²SCAN+rVV10 had the right sign in 8, and was off by 0.39 eV (72%) on average. The references are all one laboratory's, from growth that may not have reached equilibrium, and no compound was checked. RPBE has no dispersion term, so can put a state that dispersion binds, as it does a large adsorbed molecule, far too high. The methods' agreement is therefore also counted without it. "], "members": [{"member": "GaAs", "r²SCAN+rVV10": -0.57, "HSE06-D3(BJ)": -0.52, "rev-vdW-DF2": -0.51, "RPBE": -0.51, "ωB97M-V": -0.54}, {"member": "InAs", "r²SCAN+rVV10": -0.44, "HSE06-D3(BJ)": -0.41, "rev-vdW-DF2": -0.38, "RPBE": -0.38}], "agreement": {"margin": 0.03, "all methods but RPBE": {"on_each_member's_sign": {"agree": 2, "disagree": 0}, "on_each_pair's_order": {"agree": 1, "disagree": 0}}, "all methods": {"on_each_member's_sign": {"agree": 2, "disagree": 0}, "on_each_pair's_order": {"agree": 1, "disagree": 0}}, "HSE06-D3(BJ) against r²SCAN+rVV10": {"on_each_member's_sign": {"agree": 2, "disagree": 0}, "on_each_pair's_order": {"agree": 1, "disagree": 0}, "mean_difference": 0.04, "mean_absolute_difference_as_percent_of_the_mean_size": 7.9, "mean_absolute_difference_in_changes_between_members_as_percent_of_their_mean_size": 15.4}, "rev-vdW-DF2 against r²SCAN+rVV10": {"on_each_member's_sign": {"agree": 2, "disagree": 0}, "on_each_pair's_order": {"agree": 1, "disagree": 0}, "mean_difference": 0.06, "mean_absolute_difference_as_percent_of_the_mean_size": 11.9, "mean_absolute_difference_in_changes_between_members_as_percent_of_their_mean_size": 0.0}, "RPBE against r²SCAN+rVV10": {"on_each_member's_sign": {"agree": 2, "disagree": 0}, "on_each_pair's_order": {"agree": 1, "disagree": 0}, "mean_difference": 0.06, "mean_absolute_difference_as_percent_of_the_mean_size": 11.9, "mean_absolute_difference_in_changes_between_members_as_percent_of_their_mean_size": 0.0}}}]}